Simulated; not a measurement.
{"material": "amorphous B₀.₅Sc₀.₅O₀.₉₁N₀.₃₉ on GaN", "family": "amorphous insulators on GaN and silicon carbide", "design": {"channel": "GaN", "host": "Sc", "guest": "B", "share": 0.5, "nitrogen": 0.3}, "what": "one periodic stack of amorphous B₀.₅Sc₀.₅O₀.₉₁N₀.₃₉ and GaN(0001), with two interfaces", "formula": "Ga120Sc28B28H18N144O57", "method": "Quenched from the melt with the learned potential PET-MAD, and partly relaxed in r²SCAN with the channel's inner planes held. The barriers use this stack's line-up, HSE06 edges for the channel, and dielectric-dependent PBE0 edges for the vibrating glass. The channel is two mirrored halves, whose backs are capped with hydrogen and face each other across a gap.", "check_against_measurements": {"summary": "Barriers for holes were compared with 18 photoemission values from three groups, mostly of simple oxides on GaN. A change of insulator within one group's values was 0.63 eV off, against 1.03 eV for predicting no change, but among the metal oxides alone it was hardly better than predicting no change. Barriers for electrons failed the same check (1.6 eV off, no better than no change), and oxynitrides, the interface's own dipole and the other properties are unchecked.", "properties": {"barrier for holes": {"bar": "missed, with an error in a change of 0.63 eV, where 0.5 was allowed and predicting no change gives 1.03", "least_change_taken_as_resolved": "0.65 eV"}}, "failed": {"barrier for electrons": "an error in a change of 1.63 eV, against a bar of 0.50 and 1.60 for predicting no change"}}, "known_limit": "Against 12 measured cases on GaN and SiC, ten of this method's conduction edges were within about 0.8 eV, as often high as low. MgO's was about 3 eV too low, and that of an oxide of Al and Ti 1.5 eV too high. So a change in the barrier for electrons between insulators was no better than predicting none.", "caveats": ["By our own rule, a cell is partly crystallised if its cations' strongest Bragg peak is over half a perfect crystal's. Glassy ones have 0.15 to 0.4 of it, and some lie between.", "The hybrid's gaps of these glasses can miss those of real films by about 2 eV either way. Silica's is 9.9 eV against a measured 8.9 (Afanas'ev and Stesmans, 2000), and MgO's barriers on GaN are 2.3 eV for holes and 0.1 for electrons, against a measured 1.2 and 2.8 (Supardan and colleagues, 2019)."], "quench_ps": 13.8, "partly_crystallised": false, "strongest_bragg_peak_of_the_cations": 0.169, "barriers_ev": {"electrons": 2.887, "holes": -0.534}, "r2scan_gap_at_one_k_point_ev": 0.806, "largest_force_left_ev_angstrom": 0.237, "structure_from_learned_potential": {"lattice_angstrom": [[9.567, 5.524, 0.0], [-9.567, 5.524, 0.0], [0.0, 0.0, 49.254]], "sites_fractional": [["Ga", 0.9961, 0.4888, 0.5692], ["Ga", 0.172, 0.8203, 0.5699], ["Ga", 0.9952, 0.998, 0.5667], ["Ga", 0.1721, 0.3277, 0.5697], ["Ga", 0.3233, 0.6516, 0.5735], ["Ga", 0.3309, 0.1576, 0.5688], ["Ga", 0.5037, 0.504, 0.5675], ["Ga", 0.669, 0.8277, 0.5682], ["Ga", 0.5005, 0.9995, 0.5705], ["Ga", 0.6627, 0.3377, 0.5691], ["Ga", 0.8411, 0.6665, 0.5704], ["Ga", 0.8271, 0.1599, 0.5697], ["N", 0.1634, 0.6528, 0.5556], ["N", 0.3336, 0.9918, 0.5568], ["N", 0.1678, 0.161, 0.5558], ["N", 0.3344, 0.4973, 0.5564], ["N", 0.4964, 0.8269, 0.5598], ["N", 0.4948, 0.3298, 0.5565], ["N", 0.6761, 0.6661, 0.5555], ["N", 0.8269, 0.9961, 0.5551], ["N", 0.6646, 0.17, 0.5576], ["N", 0.8322, 0.4985, 0.5571], ["N", 0.0051, 0.832, 0.5578], ["N", 0.9996, 0.3217, 0.5571], ["Ga", 0.1668, 0.6646, 0.5168], ["Ga", 0.3332, 0.9986, 0.5169], ["Ga", 0.1674, 0.1669, 0.5164], ["Ga", 0.3328, 0.5004, 0.517], ["Ga", 0.4983, 0.8316, 0.518], ["Ga", 0.4991, 0.3328, 0.5166], ["Ga", 0.6685, 0.6668, 0.5162], ["Ga", 0.8323, 0.9999, 0.516], ["Ga", 0.6665, 0.1672, 0.5171], ["Ga", 0.8335, 0.5003, 0.5168], ["Ga", 0.0008, 0.8326, 0.5171], ["Ga", 0.0003, 0.3316, 0.5172], ["N", 0.0, 0.5, 0.5039], ["N", 0.1667, 0.8333, 0.5039], ["N", 0.0, 0.0, 0.5039], ["N", 0.1667, 0.3333, 0.5039], ["N", 0.3333, 0.6667, 0.5039], ["N", 0.3333, 0.1667, 0.5039], ["N", 0.5, 0.5, 0.5039], ["N", 0.6667, 0.8333, 0.5039], ["N", 0.5, 0.0, 0.5039], ["N", 0.6667, 0.3333, 0.5039], ["N", 0.8333, 0.6667, 0.5039], ["N", 0.8333, 0.1667, 0.5039], ["Ga", 0.0, 0.5, 0.4642], ["Ga", 0.1667, 0.8333, 0.4642], ["Ga", 0.0, 0.0, 0.4642], ["Ga", 0.1667, 0.3333, 0.4642], ["Ga", 0.3333, 0.6667, 0.4642], ["Ga", 0.3333, 0.1667, 0.4642], ["Ga", 0.5, 0.5, 0.4642], ["Ga", 0.6667, 0.8333, 0.4642], ["Ga", 0.5, 0.0, 0.4642], ["Ga", 0.6667, 0.3333, 0.4642], ["Ga", 0.8333, 0.6667, 0.4642], ["Ga", 0.8333, 0.1667, 0.4642], ["N", 0.1667, 0.6667, 0.4512], ["N", 0.3333, 1.0, 0.4512], ["N", 0.1667, 0.1667, 0.4512], ["N", 0.3333, 0.5, 0.4512], ["N", 0.5, 0.8333, 0.4512], ["N", 0.5, 0.3333, 0.4512], ["N", 0.6667, 0.6667, 0.4512], ["N", 0.8333, 1.0, 0.4512], ["N", 0.6667, 0.1667, 0.4512], ["N", 0.8333, 0.5, 0.4512], ["N", 0.0, 0.8333, 0.4512], ["N", 1.0, 0.3333, 0.4512], ["Ga", 0.1667, 0.6667, 0.4115], ["Ga", 0.3333, 1.0, 0.4115], ["Ga", 0.1667, 0.1667, 0.4115], ["Ga", 0.3333, 0.5, 0.4115], ["Ga", 0.5, 0.8333, 0.4115], ["Ga", 0.5, 0.3333, 0.4115], ["Ga", 0.6667, 0.6667, 0.4115], ["Ga", 0.8333, 1.0, 0.4115], ["Ga", 0.6667, 0.1667, 0.4115], ["Ga", 0.8333, 0.5, 0.4115], ["Ga", 0.0, 0.8333, 0.4115], ["Ga", 1.0, 0.3333, 0.4115], ["N", 0.0, 0.5, 0.3985], ["N", 0.1667, 0.8333, 0.3985], ["N", 0.0, 0.0, 0.3985], ["N", 0.1667, 0.3333, 0.3985], ["N", 0.3333, 0.6667, 0.3985], ["N", 0.3333, 0.1667, 0.3985], ["N", 0.5, 0.5, 0.3985], ["N", 0.6667, 0.8333, 0.3985], ["N", 0.5, 0.0, 0.3985], ["N", 0.6667, 0.3333, 0.3985], ["N", 0.8333, 0.6667, 0.3985], ["N", 0.8333, 0.1667, 0.3985], ["Ga", 0.0, 0.5, 0.3587], ["Ga", 0.1667, 0.8333, 0.3587], ["Ga", 0.0, 0.0, 0.3587], ["Ga", 0.1667, 0.3333, 0.3587], ["Ga", 0.3333, 0.6667, 0.3587], ["Ga", 0.3333, 0.1667, 0.3587], ["Ga", 0.5, 0.5, 0.3587], ["Ga", 0.6667, 0.8333, 0.3587], ["Ga", 0.5, 0.0, 0.3587], ["Ga", 0.6667, 0.3333, 0.3587], ["Ga", 0.8333, 0.6667, 0.3587], ["Ga", 0.8333, 0.1667, 0.3587], ["N", 0.1667, 0.6667, 0.3457], ["N", 0.3333, 1.0, 0.3457], ["N", 0.1667, 0.1667, 0.3457], ["N", 0.3333, 0.5, 0.3457], ["N", 0.5, 0.8333, 0.3457], ["N", 0.5, 0.3333, 0.3457], ["N", 0.6667, 0.6667, 0.3457], ["N", 0.8333, 1.0, 0.3457], ["N", 0.6667, 0.1667, 0.3457], ["N", 0.8333, 0.5, 0.3457], ["N", 0.0, 0.8333, 0.3457], ["N", 1.0, 0.3333, 0.3457], ["H", 0.3333, 1.0, 0.325], ["H", 0.1667, 0.1667, 0.325], ["H", 0.3333, 0.5, 0.325], ["H", 0.5, 0.8333, 0.325], ["H", 0.6667, 0.6667, 0.325], ["H", 0.6667, 0.1667, 0.325], ["H", 0.8333, 0.5, 0.325], ["H", 0.0, 0.8333, 0.325], ["H", 1.0, 0.3333, 0.325], ["Ga", 0.0035, 0.5078, 0.0034], ["Ga", 0.1711, 0.8321, 0.9998], ["Ga", 0.0031, 0.9983, 0.9969], ["Ga", 0.1723, 0.3364, 0.9993], ["Ga", 0.3386, 0.6704, 0.0074], ["Ga", 0.3362, 0.1675, 0.0015], ["Ga", 0.5108, 0.5046, 0.0032], ["Ga", 0.6672, 0.8339, 0.9986], ["Ga", 0.5046, 0.0066, 0.007], ["Ga", 0.6747, 0.3409, 0.9964], ["Ga", 0.8374, 0.6766, 0.999], ["Ga", 0.8433, 0.1715, 0.9976], ["N", 0.1729, 0.6697, 0.0153], ["N", 0.3351, 0.0007, 0.0139], ["N", 0.1674, 0.1684, 0.0122], ["N", 0.3393, 0.503, 0.0134], ["N", 0.5038, 0.8391, 0.0142], ["N", 0.5062, 0.3321, 0.0133], ["N", 0.6733, 0.6739, 0.0143], ["N", 0.8357, 0.0013, 0.0111], ["N", 0.6746, 0.173, 0.0115], ["N", 0.8336, 0.5065, 0.0128], ["N", 0.006, 0.8346, 0.0131], ["N", 0.0081, 0.3397, 0.0128], ["Ga", 0.166, 0.6675, 0.0545], ["Ga", 0.3315, 0.9996, 0.0538], ["Ga", 0.1654, 0.1658, 0.0522], ["Ga", 0.3334, 0.4981, 0.0538], ["Ga", 0.5024, 0.8343, 0.0545], ["Ga", 0.5015, 0.3324, 0.0528], ["Ga", 0.669, 0.6685, 0.0532], ["Ga", 0.8345, 0.0003, 0.0514], ["Ga", 0.6707, 0.1706, 0.0526], ["Ga", 0.8318, 0.5013, 0.0525], ["Ga", 0.9999, 0.8334, 0.0523], ["Ga", 0.0013, 0.3336, 0.0526], ["N", 0.0, 0.5, 0.0657], ["N", 0.1667, 0.8333, 0.0657], ["N", 0.0, 0.0, 0.0657], ["N", 0.1667, 0.3333, 0.0657], ["N", 0.3333, 0.6667, 0.0657], ["N", 0.3333, 0.1667, 0.0657], ["N", 0.5, 0.5, 0.0657], ["N", 0.6667, 0.8333, 0.0657], ["N", 0.5, 0.0, 0.0657], ["N", 0.6667, 0.3333, 0.0657], ["N", 0.8333, 0.6667, 0.0657], ["N", 0.8333, 0.1667, 0.0657], ["Ga", 0.0, 0.5, 0.1055], ["Ga", 0.1667, 0.8333, 0.1055], ["Ga", 0.0, 0.0, 0.1055], ["Ga", 0.1667, 0.3333, 0.1055], ["Ga", 0.3333, 0.6667, 0.1055], ["Ga", 0.3333, 0.1667, 0.1055], ["Ga", 0.5, 0.5, 0.1055], ["Ga", 0.6667, 0.8333, 0.1055], ["Ga", 0.5, 0.0, 0.1055], ["Ga", 0.6667, 0.3333, 0.1055], ["Ga", 0.8333, 0.6667, 0.1055], ["Ga", 0.8333, 0.1667, 0.1055], ["N", 0.1667, 0.6667, 0.1185], ["N", 0.3333, 1.0, 0.1185], ["N", 0.1667, 0.1667, 0.1185], ["N", 0.3333, 0.5, 0.1185], ["N", 0.5, 0.8333, 0.1185], ["N", 0.5, 0.3333, 0.1185], ["N", 0.6667, 0.6667, 0.1185], ["N", 0.8333, 1.0, 0.1185], ["N", 0.6667, 0.1667, 0.1185], ["N", 0.8333, 0.5, 0.1185], ["N", 0.0, 0.8333, 0.1185], ["N", 1.0, 0.3333, 0.1185], ["Ga", 0.1667, 0.6667, 0.1582], ["Ga", 0.3333, 1.0, 0.1582], ["Ga", 0.1667, 0.1667, 0.1582], ["Ga", 0.3333, 0.5, 0.1582], ["Ga", 0.5, 0.8333, 0.1582], ["Ga", 0.5, 0.3333, 0.1582], ["Ga", 0.6667, 0.6667, 0.1582], ["Ga", 0.8333, 1.0, 0.1582], ["Ga", 0.6667, 0.1667, 0.1582], ["Ga", 0.8333, 0.5, 0.1582], ["Ga", 0.0, 0.8333, 0.1582], ["Ga", 1.0, 0.3333, 0.1582], ["N", 0.0, 0.5, 0.1712], ["N", 0.1667, 0.8333, 0.1712], ["N", 0.0, 0.0, 0.1712], ["N", 0.1667, 0.3333, 0.1712], ["N", 0.3333, 0.6667, 0.1712], ["N", 0.3333, 0.1667, 0.1712], ["N", 0.5, 0.5, 0.1712], ["N", 0.6667, 0.8333, 0.1712], ["N", 0.5, 0.0, 0.1712], ["N", 0.6667, 0.3333, 0.1712], ["N", 0.8333, 0.6667, 0.1712], ["N", 0.8333, 0.1667, 0.1712], ["Ga", 0.0, 0.5, 0.2109], ["Ga", 0.1667, 0.8333, 0.2109], ["Ga", 0.0, 0.0, 0.2109], ["Ga", 0.1667, 0.3333, 0.2109], ["Ga", 0.3333, 0.6667, 0.2109], ["Ga", 0.3333, 0.1667, 0.2109], ["Ga", 0.5, 0.5, 0.2109], ["Ga", 0.6667, 0.8333, 0.2109], ["Ga", 0.5, 0.0, 0.2109], ["Ga", 0.6667, 0.3333, 0.2109], ["Ga", 0.8333, 0.6667, 0.2109], ["Ga", 0.8333, 0.1667, 0.2109], ["N", 0.1667, 0.6667, 0.2239], ["N", 0.3333, 1.0, 0.2239], ["N", 0.1667, 0.1667, 0.2239], ["N", 0.3333, 0.5, 0.2239], ["N", 0.5, 0.8333, 0.2239], ["N", 0.5, 0.3333, 0.2239], ["N", 0.6667, 0.6667, 0.2239], ["N", 0.8333, 1.0, 0.2239], ["N", 0.6667, 0.1667, 0.2239], ["N", 0.8333, 0.5, 0.2239], ["N", 0.0, 0.8333, 0.2239], ["N", 1.0, 0.3333, 0.2239], ["H", 0.3333, 1.0, 0.2446], ["H", 0.1667, 0.1667, 0.2446], ["H", 0.3333, 0.5, 0.2446], ["H", 0.5, 0.8333, 0.2446], ["H", 0.6667, 0.6667, 0.2446], ["H", 0.6667, 0.1667, 0.2446], ["H", 0.8333, 0.5, 0.2446], ["H", 0.0, 0.8333, 0.2446], ["H", 1.0, 0.3333, 0.2446], ["O", 0.1362, 0.0345, 0.7329], ["Sc", 0.6226, 0.661, 0.9411], ["O", 0.4634, 0.3618, 0.64], ["B", 0.9341, 0.841, 0.9474], ["B", 0.1556, 0.352, 0.7614], ["O", 0.5401, 0.4968, 0.967], ["O", 0.2971, 0.1059, 0.8072], ["O", 0.1254, 0.8851, 0.7915], ["N", 0.0525, 0.5565, 0.7126], ["N", 0.6106, 0.2019, 0.8929], ["Sc", 0.4001, 0.338, 0.946], ["B", 0.6206, 0.6774, 0.6183], ["O", 0.8935, 0.6685, 0.6118], ["O", 0.5225, 0.0357, 0.6096], ["Sc", 0.8989, 0.6095, 0.7052], ["B", 0.7456, 0.2854, 0.8958], ["Sc", 0.4301, 0.9993, 0.8866], ["N", 0.136, 0.2143, 0.7591], ["Sc", 0.8734, 0.7437, 0.654], ["N", 0.0176, 0.9713, 0.96], ["O", 0.3833, 0.6702, 0.6694], ["O", 0.0773, 0.6521, 0.9243], ["O", 0.2372, 0.3625, 0.9623], ["Sc", 0.1942, 0.9852, 0.9431], ["Sc", 0.3833, 0.5902, 0.7994], ["Sc", 0.9957, 0.9344, 0.7011], ["B", 0.0996, 0.5324, 0.7381], ["N", 0.6552, 0.512, 0.7249], ["O", 0.3643, 0.9959, 0.7588], ["O", 0.4342, 0.7847, 0.7859], ["Sc", 0.3758, 0.5278, 0.6411], ["Sc", 0.586, 0.7983, 0.6755], ["Sc", 0.1493, 0.1185, 0.6233], ["O", 0.1873, 0.3143, 0.6073], ["Sc", 0.831, 0.4537, 0.634], ["B", 0.7806, 0.2615, 0.6675], ["O", 0.0152, 0.553, 0.9669], ["Sc", 0.9258, 0.3738, 0.9416], ["O", 0.4458, 0.9786, 0.8456], ["O", 0.9413, 0.0632, 0.7256], ["O", 0.454, 0.3021, 0.7501], ["B", 0.5523, 0.4037, 0.7371], ["Sc", 0.5681, 0.3625, 0.8814], ["O", 0.7654, 0.0997, 0.6065], ["Sc", 0.0667, 0.3837, 0.6284], ["O", 0.9359, 0.4177, 0.6038], ["O", 0.8725, 0.445, 0.8293], ["Sc", 0.4848, 0.1801, 0.6336], ["N", 0.2722, 0.6073, 0.6111], ["O", 0.1407, 0.465, 0.9327], ["O", 0.6384, 0.3838, 0.8441], ["O", 0.3847, 0.4757, 0.8731], ["O", 0.0155, 0.7872, 0.6832], ["O", 0.15, 0.6343, 0.7582], ["O", 0.6659, 0.779, 0.9056], ["B", 0.7088, 0.6955, 0.7977], ["O", 0.8103, 0.6871, 0.8064], ["Sc", 0.7442, 0.8989, 0.7309], ["N", 0.2647, 0.0377, 0.9033], ["B", 0.0398, 0.7778, 0.6165], ["B", 0.066, 0.1101, 0.7393], ["O", 0.7576, 0.1994, 0.6918], ["Sc", 0.9898, 0.4949, 0.8626], ["N", 0.716, 0.3588, 0.9586], ["B", 0.2461, 0.4459, 0.94], ["O", 0.828, 0.718, 0.9606], ["O", 0.0517, 0.8866, 0.6311], ["N", 0.3738, 0.512, 0.9234], ["B", 0.1757, 0.9761, 0.8141], ["O", 0.8837, 0.2142, 0.9622], ["B", 0.3664, 0.429, 0.8999], ["N", 0.8777, 0.3902, 0.8988], ["O", 0.6534, 0.961, 0.7021], ["N", 0.8369, 0.7639, 0.7222], ["O", 0.9668, 0.8216, 0.9204], ["O", 0.976, 0.0297, 0.6026], ["Sc", 0.2567, 0.6578, 0.9071], ["O", 0.63, 0.3724, 0.6083], ["B", 0.6544, 0.0863, 0.7055], ["O", 0.6371, 0.9623, 0.643], ["O", 0.392, 0.6259, 0.8387], ["Sc", 0.3142, 0.7659, 0.8469], ["B", 0.6938, 0.656, 0.7193], ["Sc", 0.101, 0.8763, 0.8791], ["B", 0.2811, 0.1342, 0.6733], ["B", 0.3248, 0.1696, 0.8907], ["N", 0.1098, 0.9261, 0.8395], ["N", 0.6688, 0.4913, 0.918], ["O", 0.3755, 0.1034, 0.6693], ["N", 0.1532, 0.7623, 0.6068], ["O", 0.3225, 0.1335, 0.6065], ["N", 0.1874, 0.8119, 0.9624], ["Sc", 0.2442, 0.7946, 0.7799], ["B", 0.5728, 0.8134, 0.9027], ["O", 0.6095, 0.6718, 0.6461], ["N", 0.1962, 0.3955, 0.664], ["N", 0.467, 0.836, 0.9001], ["N", 0.2055, 0.5542, 0.8708], ["O", 0.8372, 0.8944, 0.6676], ["Sc", 0.1707, 0.5597, 0.6802], ["B", 0.322, 0.5454, 0.8613], ["O", 0.6021, 0.703, 0.7112], ["O", 0.3411, 0.1553, 0.9639], ["O", 0.1013, 0.4072, 0.7428], ["O", 0.6978, 0.8046, 0.6059], ["B", 0.5438, 0.4265, 0.6184], ["B", 0.5706, 0.813, 0.7797], ["B", 0.1846, 0.6631, 0.6201], ["O", 0.1746, 0.7038, 0.818], ["O", 0.1047, 0.5967, 0.6436], ["B", 0.0971, 0.6775, 0.9522], ["O", 0.6627, 0.9181, 0.7648], ["N", 0.5395, 0.542, 0.6054], ["O", 0.6589, 0.2475, 0.8112], ["B", 0.7298, 0.3621, 0.827], ["O", 0.8085, 0.5501, 0.6666], ["O", 0.6004, 0.786, 0.9646], ["B", 0.4649, 0.0427, 0.7413], ["Sc", 0.9953, 0.7231, 0.8249], ["Sc", 0.8366, 0.9952, 0.633], ["O", 0.2419, 0.8097, 0.8806], ["Sc", 0.8905, 0.6163, 0.907], ["B", 0.1256, 0.2485, 0.6643], ["Sc", 0.4754, 0.1597, 0.8299], ["O", 0.6769, 0.2497, 0.65], ["O", 0.3893, 0.1893, 0.8653], ["O", 0.9118, 0.3556, 0.6584], ["N", 0.5613, 0.0946, 0.7234], ["B", 0.6371, 0.0327, 0.6203], ["Sc", 0.2724, 0.1357, 0.7651], ["N", 0.1696, 0.1482, 0.6729], ["N", 0.3629, 0.2994, 0.9047], ["B", 0.6878, 0.4237, 0.9392], ["N", 0.5975, 0.7014, 0.7897], ["O", 0.2423, 0.4339, 0.7819], ["O", 0.008, 0.1776, 0.647], ["N", 0.9583, 0.6606, 0.8688]]}, "structure_after_r2scan": {"lattice_angstrom": [[9.567, 5.524, 0.0], [-9.567, 5.524, 0.0], [0.0, 0.0, 49.254]], "sites_fractional": [["Ga", 0.9947, 0.49, 0.5691], ["Ga", 0.1716, 0.822, 0.5695], ["Ga", 0.9938, 0.9994, 0.5672], ["Ga", 0.1709, 0.3285, 0.5697], ["Ga", 0.3222, 0.6522, 0.5735], ["Ga", 0.33, 0.1591, 0.5692], ["Ga", 0.5037, 0.5054, 0.5678], ["Ga", 0.6683, 0.8292, 0.5685], ["Ga", 0.4997, 0.0012, 0.5705], ["Ga", 0.6623, 0.3391, 0.5696], ["Ga", 0.8412, 0.6682, 0.5709], ["Ga", 0.8262, 0.1622, 0.5698], ["N", 0.1627, 0.6538, 0.5554], ["N", 0.3334, 0.9939, 0.5567], ["N", 0.1666, 0.1616, 0.5557], ["N", 0.3341, 0.4982, 0.5564], ["N", 0.4961, 0.8285, 0.5595], ["N", 0.4944, 0.3311, 0.5565], ["N", 0.6761, 0.6679, 0.5556], ["N", 0.8259, 0.9977, 0.5551], ["N", 0.6638, 0.1716, 0.5573], ["N", 0.8311, 0.4999, 0.5568], ["N", 0.0047, 0.8338, 0.5576], ["N", 0.999, 0.3231, 0.5568], ["Ga", 0.1667, 0.6646, 0.5168], ["Ga", 0.3333, 0.999, 0.517], ["Ga", 0.1672, 0.1669, 0.5166], ["Ga", 0.3328, 0.5005, 0.5172], ["Ga", 0.4983, 0.8319, 0.5183], ["Ga", 0.4991, 0.3329, 0.5169], ["Ga", 0.6688, 0.6671, 0.5165], ["Ga", 0.8321, 0.0, 0.5163], ["Ga", 0.6664, 0.1676, 0.5173], ["Ga", 0.8332, 0.5005, 0.5171], ["Ga", 0.0006, 0.8328, 0.5174], ["Ga", 0.0002, 0.3317, 0.5173], ["N", 0.0, 0.5, 0.5039], ["N", 0.1667, 0.8333, 0.5039], ["N", 0.0, 0.0, 0.5039], ["N", 0.1667, 0.3333, 0.5039], ["N", 0.3333, 0.6667, 0.5039], ["N", 0.3333, 0.1667, 0.5039], ["N", 0.5, 0.5, 0.5039], ["N", 0.6667, 0.8333, 0.5039], ["N", 0.5, 0.0, 0.5039], ["N", 0.6667, 0.3333, 0.5039], ["N", 0.8333, 0.6667, 0.5039], ["N", 0.8333, 0.1667, 0.5039], ["Ga", 0.0, 0.5, 0.4642], ["Ga", 0.1667, 0.8333, 0.4642], ["Ga", 0.0, 0.0, 0.4642], ["Ga", 0.1667, 0.3333, 0.4642], ["Ga", 0.3333, 0.6667, 0.4642], ["Ga", 0.3333, 0.1667, 0.4642], ["Ga", 0.5, 0.5, 0.4642], ["Ga", 0.6667, 0.8333, 0.4642], ["Ga", 0.5, 0.0, 0.4642], ["Ga", 0.6667, 0.3333, 0.4642], ["Ga", 0.8333, 0.6667, 0.4642], ["Ga", 0.8333, 0.1667, 0.4642], ["N", 0.1667, 0.6667, 0.4512], ["N", 0.3333, 1.0, 0.4512], ["N", 0.1667, 0.1667, 0.4512], ["N", 0.3333, 0.5, 0.4512], ["N", 0.5, 0.8333, 0.4512], ["N", 0.5, 0.3333, 0.4512], ["N", 0.6667, 0.6667, 0.4512], ["N", 0.8333, 1.0, 0.4512], ["N", 0.6667, 0.1667, 0.4512], ["N", 0.8333, 0.5, 0.4512], ["N", 0.0, 0.8333, 0.4512], ["N", 1.0, 0.3333, 0.4512], ["Ga", 0.1667, 0.6667, 0.4115], ["Ga", 0.3333, 1.0, 0.4115], ["Ga", 0.1667, 0.1667, 0.4115], ["Ga", 0.3333, 0.5, 0.4115], ["Ga", 0.5, 0.8333, 0.4115], ["Ga", 0.5, 0.3333, 0.4115], ["Ga", 0.6667, 0.6667, 0.4115], ["Ga", 0.8333, 1.0, 0.4115], ["Ga", 0.6667, 0.1667, 0.4115], ["Ga", 0.8333, 0.5, 0.4115], ["Ga", 0.0, 0.8333, 0.4115], ["Ga", 1.0, 0.3333, 0.4115], ["N", 0.0, 0.5, 0.3985], ["N", 0.1667, 0.8333, 0.3985], ["N", 0.0, 0.0, 0.3985], ["N", 0.1667, 0.3333, 0.3985], ["N", 0.3333, 0.6667, 0.3985], ["N", 0.3333, 0.1667, 0.3985], ["N", 0.5, 0.5, 0.3985], ["N", 0.6667, 0.8333, 0.3985], ["N", 0.5, 0.0, 0.3985], ["N", 0.6667, 0.3333, 0.3985], ["N", 0.8333, 0.6667, 0.3985], ["N", 0.8333, 0.1667, 0.3985], ["Ga", 0.0, 0.5, 0.3587], ["Ga", 0.1667, 0.8333, 0.3587], ["Ga", 0.0, 0.0, 0.3587], ["Ga", 0.1667, 0.3333, 0.3587], ["Ga", 0.3333, 0.6667, 0.3587], ["Ga", 0.3333, 0.1667, 0.3587], ["Ga", 0.5, 0.5, 0.3587], ["Ga", 0.6667, 0.8333, 0.3587], ["Ga", 0.5, 0.0, 0.3587], ["Ga", 0.6667, 0.3333, 0.3587], ["Ga", 0.8333, 0.6667, 0.3587], ["Ga", 0.8333, 0.1667, 0.3587], ["N", 0.1667, 0.6667, 0.3457], ["N", 0.3333, 1.0, 0.3457], ["N", 0.1667, 0.1667, 0.3457], ["N", 0.3333, 0.5, 0.3457], ["N", 0.5, 0.8333, 0.3457], ["N", 0.5, 0.3333, 0.3457], ["N", 0.6667, 0.6667, 0.3457], ["N", 0.8333, 1.0, 0.3457], ["N", 0.6667, 0.1667, 0.3457], ["N", 0.8333, 0.5, 0.3457], ["N", 0.0, 0.8333, 0.3457], ["N", 1.0, 0.3333, 0.3457], ["H", 0.3333, 1.0, 0.325], ["H", 0.1667, 0.1667, 0.325], ["H", 0.3333, 0.5, 0.325], ["H", 0.5, 0.8333, 0.325], ["H", 0.6667, 0.6667, 0.325], ["H", 0.6667, 0.1667, 0.325], ["H", 0.8333, 0.5, 0.325], ["H", 0.0, 0.8333, 0.325], ["H", 1.0, 0.3333, 0.325], ["Ga", 0.0007, 0.507, 0.0034], ["Ga", 0.1668, 0.8313, 0.9986], ["Ga", 0.9986, 0.998, 0.9967], ["Ga", 0.1682, 0.337, 0.9989], ["Ga", 0.3385, 0.6715, 0.0061], ["Ga", 0.3317, 0.1672, 1.0], ["Ga", 0.5056, 0.5029, 0.0025], ["Ga", 0.6633, 0.8327, 0.9986], ["Ga", 0.502, 0.0064, 0.0063], ["Ga", 0.6715, 0.3422, 0.9961], ["Ga", 0.8331, 0.676, 0.9984], ["Ga", 0.839, 0.1718, 0.9971], ["N", 0.1722, 0.6707, 0.0147], ["N", 0.3319, 0.0006, 0.013], ["N", 0.1642, 0.1687, 0.012], ["N", 0.3357, 0.5027, 0.0134], ["N", 0.5017, 0.8401, 0.0146], ["N", 0.5016, 0.3307, 0.0129], ["N", 0.669, 0.6716, 0.0141], ["N", 0.8317, 0.0015, 0.0111], ["N", 0.6711, 0.1739, 0.0115], ["N", 0.831, 0.5067, 0.0129], ["N", 0.0024, 0.8342, 0.013], ["N", 0.0045, 0.3391, 0.0129], ["Ga", 0.1663, 0.6678, 0.0539], ["Ga", 0.331, 0.9997, 0.0531], ["Ga", 0.1651, 0.166, 0.0518], ["Ga", 0.333, 0.4984, 0.0534], ["Ga", 0.502, 0.8343, 0.0543], ["Ga", 0.5009, 0.3321, 0.0523], ["Ga", 0.6684, 0.6679, 0.0528], ["Ga", 0.8338, 0.0003, 0.0511], ["Ga", 0.6702, 0.1707, 0.0523], ["Ga", 0.8312, 0.5015, 0.0523], ["Ga", 0.9993, 0.8331, 0.0519], ["Ga", 0.0009, 0.3334, 0.0524], ["N", 0.0, 0.5, 0.0657], ["N", 0.1667, 0.8333, 0.0657], ["N", 0.0, 0.0, 0.0657], ["N", 0.1667, 0.3333, 0.0657], ["N", 0.3333, 0.6667, 0.0657], ["N", 0.3333, 0.1667, 0.0657], ["N", 0.5, 0.5, 0.0657], ["N", 0.6667, 0.8333, 0.0657], ["N", 0.5, 0.0, 0.0657], ["N", 0.6667, 0.3333, 0.0657], ["N", 0.8333, 0.6667, 0.0657], ["N", 0.8333, 0.1667, 0.0657], ["Ga", 0.0, 0.5, 0.1055], ["Ga", 0.1667, 0.8333, 0.1055], ["Ga", 0.0, 0.0, 0.1055], ["Ga", 0.1667, 0.3333, 0.1055], ["Ga", 0.3333, 0.6667, 0.1055], ["Ga", 0.3333, 0.1667, 0.1055], ["Ga", 0.5, 0.5, 0.1055], ["Ga", 0.6667, 0.8333, 0.1055], ["Ga", 0.5, 0.0, 0.1055], ["Ga", 0.6667, 0.3333, 0.1055], ["Ga", 0.8333, 0.6667, 0.1055], ["Ga", 0.8333, 0.1667, 0.1055], ["N", 0.1667, 0.6667, 0.1185], ["N", 0.3333, 1.0, 0.1185], ["N", 0.1667, 0.1667, 0.1185], ["N", 0.3333, 0.5, 0.1185], ["N", 0.5, 0.8333, 0.1185], ["N", 0.5, 0.3333, 0.1185], ["N", 0.6667, 0.6667, 0.1185], ["N", 0.8333, 1.0, 0.1185], ["N", 0.6667, 0.1667, 0.1185], ["N", 0.8333, 0.5, 0.1185], ["N", 0.0, 0.8333, 0.1185], ["N", 1.0, 0.3333, 0.1185], ["Ga", 0.1667, 0.6667, 0.1582], ["Ga", 0.3333, 1.0, 0.1582], ["Ga", 0.1667, 0.1667, 0.1582], ["Ga", 0.3333, 0.5, 0.1582], ["Ga", 0.5, 0.8333, 0.1582], ["Ga", 0.5, 0.3333, 0.1582], ["Ga", 0.6667, 0.6667, 0.1582], ["Ga", 0.8333, 1.0, 0.1582], ["Ga", 0.6667, 0.1667, 0.1582], ["Ga", 0.8333, 0.5, 0.1582], ["Ga", 0.0, 0.8333, 0.1582], ["Ga", 1.0, 0.3333, 0.1582], ["N", 0.0, 0.5, 0.1712], ["N", 0.1667, 0.8333, 0.1712], ["N", 0.0, 0.0, 0.1712], ["N", 0.1667, 0.3333, 0.1712], ["N", 0.3333, 0.6667, 0.1712], ["N", 0.3333, 0.1667, 0.1712], ["N", 0.5, 0.5, 0.1712], ["N", 0.6667, 0.8333, 0.1712], ["N", 0.5, 0.0, 0.1712], ["N", 0.6667, 0.3333, 0.1712], ["N", 0.8333, 0.6667, 0.1712], ["N", 0.8333, 0.1667, 0.1712], ["Ga", 0.0, 0.5, 0.2109], ["Ga", 0.1667, 0.8333, 0.2109], ["Ga", 0.0, 0.0, 0.2109], ["Ga", 0.1667, 0.3333, 0.2109], ["Ga", 0.3333, 0.6667, 0.2109], ["Ga", 0.3333, 0.1667, 0.2109], ["Ga", 0.5, 0.5, 0.2109], ["Ga", 0.6667, 0.8333, 0.2109], ["Ga", 0.5, 0.0, 0.2109], ["Ga", 0.6667, 0.3333, 0.2109], ["Ga", 0.8333, 0.6667, 0.2109], ["Ga", 0.8333, 0.1667, 0.2109], ["N", 0.1667, 0.6667, 0.2239], ["N", 0.3333, 1.0, 0.2239], ["N", 0.1667, 0.1667, 0.2239], ["N", 0.3333, 0.5, 0.2239], ["N", 0.5, 0.8333, 0.2239], ["N", 0.5, 0.3333, 0.2239], ["N", 0.6667, 0.6667, 0.2239], ["N", 0.8333, 1.0, 0.2239], ["N", 0.6667, 0.1667, 0.2239], ["N", 0.8333, 0.5, 0.2239], ["N", 0.0, 0.8333, 0.2239], ["N", 1.0, 0.3333, 0.2239], ["H", 0.3333, 1.0, 0.2446], ["H", 0.1667, 0.1667, 0.2446], ["H", 0.3333, 0.5, 0.2446], ["H", 0.5, 0.8333, 0.2446], ["H", 0.6667, 0.6667, 0.2446], ["H", 0.6667, 0.1667, 0.2446], ["H", 0.8333, 0.5, 0.2446], ["H", 0.0, 0.8333, 0.2446], ["H", 1.0, 0.3333, 0.2446], ["O", 0.1343, 0.0481, 0.7309], ["Sc", 0.5961, 0.6551, 0.9401], ["O", 0.4645, 0.3644, 0.6405], ["B", 0.9152, 0.8376, 0.9474], ["B", 0.1428, 0.3583, 0.7607], ["O", 0.5179, 0.4899, 0.9663], ["O", 0.2741, 0.0869, 0.8035], ["O", 0.0882, 0.8665, 0.7888], ["N", 0.0427, 0.5625, 0.7115], ["N", 0.5804, 0.2027, 0.8931], ["Sc", 0.3803, 0.3345, 0.9437], ["B", 0.613, 0.6794, 0.6185], ["O", 0.894, 0.6735, 0.6108], ["O", 0.5189, 0.0398, 0.609], ["Sc", 0.89, 0.6138, 0.7048], ["B", 0.7164, 0.2841, 0.8956], ["Sc", 0.4047, 0.9982, 0.8875], ["N", 0.1306, 0.224, 0.7572], ["Sc", 0.8728, 0.7499, 0.6535], ["N", 0.9999, 0.969, 0.9597], ["O", 0.3727, 0.6714, 0.6694], ["O", 0.0423, 0.6401, 0.9249], ["O", 0.2202, 0.3635, 0.9618], ["Sc", 0.1716, 0.9819, 0.9408], ["Sc", 0.3182, 0.6105, 0.7985], ["Sc", 0.9887, 0.9383, 0.701], ["B", 0.0953, 0.5369, 0.7362], ["N", 0.6591, 0.5184, 0.7223], ["O", 0.3492, 0.0068, 0.7537], ["O", 0.4184, 0.8088, 0.7815], ["Sc", 0.3705, 0.5318, 0.642], ["Sc", 0.5754, 0.8012, 0.676], ["Sc", 0.1456, 0.1192, 0.6239], ["O", 0.1806, 0.3124, 0.6068], ["Sc", 0.8298, 0.458, 0.6341], ["B", 0.7803, 0.2644, 0.6673], ["O", 0.0067, 0.5482, 0.9674], ["Sc", 0.9095, 0.3753, 0.9403], ["O", 0.4189, 0.9796, 0.8467], ["O", 0.9331, 0.0682, 0.7247], ["O", 0.4513, 0.3141, 0.7475], ["B", 0.5528, 0.4127, 0.7346], ["Sc", 0.5435, 0.3656, 0.8808], ["O", 0.7612, 0.102, 0.6061], ["Sc", 0.0615, 0.3836, 0.6278], ["O", 0.9295, 0.4155, 0.6031], ["O", 0.8516, 0.4685, 0.8246], ["Sc", 0.4829, 0.1835, 0.6341], ["N", 0.2685, 0.6075, 0.6107], ["O", 0.1213, 0.461, 0.931], ["O", 0.6333, 0.4095, 0.8458], ["O", 0.3509, 0.4873, 0.8726], ["O", 0.0095, 0.792, 0.6826], ["O", 0.1519, 0.6379, 0.7562], ["O", 0.6333, 0.7733, 0.9053], ["B", 0.6609, 0.6907, 0.7996], ["O", 0.7704, 0.6911, 0.8074], ["Sc", 0.7371, 0.9032, 0.7312], ["N", 0.2354, 0.0445, 0.901], ["B", 0.0409, 0.7817, 0.616], ["B", 0.06, 0.12, 0.7376], ["O", 0.7595, 0.1955, 0.6905], ["Sc", 0.9543, 0.4864, 0.8609], ["N", 0.7054, 0.3651, 0.9583], ["B", 0.2291, 0.448, 0.9395], ["O", 0.8123, 0.7144, 0.9609], ["O", 0.0538, 0.89, 0.6307], ["N", 0.3582, 0.5151, 0.9236], ["B", 0.1528, 0.9583, 0.8106], ["O", 0.8689, 0.2173, 0.9619], ["B", 0.3426, 0.4373, 0.8984], ["N", 0.85, 0.387, 0.8981], ["O", 0.6372, 0.9604, 0.7029], ["N", 0.8336, 0.7718, 0.722], ["O", 0.9448, 0.8201, 0.9202], ["O", 0.9715, 0.0292, 0.6028], ["Sc", 0.2251, 0.6583, 0.9061], ["O", 0.6279, 0.3746, 0.608], ["B", 0.6484, 0.0909, 0.7048], ["O", 0.6308, 0.9661, 0.6427], ["O", 0.361, 0.6426, 0.8386], ["Sc", 0.2708, 0.7706, 0.8459], ["B", 0.6924, 0.6624, 0.7183], ["Sc", 0.075, 0.8735, 0.8767], ["B", 0.2761, 0.1365, 0.6731], ["B", 0.2977, 0.1762, 0.8881], ["N", 0.1022, 0.9052, 0.8369], ["N", 0.6436, 0.4896, 0.9184], ["O", 0.3695, 0.1047, 0.669], ["N", 0.1529, 0.765, 0.6061], ["O", 0.3199, 0.1381, 0.6066], ["N", 0.1696, 0.8087, 0.9611], ["Sc", 0.2314, 0.8089, 0.7748], ["B", 0.5403, 0.8091, 0.9034], ["O", 0.598, 0.6755, 0.6461], ["N", 0.1904, 0.3971, 0.6635], ["N", 0.4365, 0.8353, 0.9026], ["N", 0.1674, 0.5573, 0.8691], ["O", 0.8331, 0.8983, 0.6668], ["Sc", 0.1572, 0.5576, 0.6797], ["B", 0.2899, 0.5565, 0.86], ["O", 0.5996, 0.7074, 0.7101], ["O", 0.3209, 0.1516, 0.9626], ["O", 0.1003, 0.4138, 0.7396], ["O", 0.6923, 0.8067, 0.606], ["B", 0.5422, 0.4291, 0.6187], ["B", 0.5465, 0.8122, 0.779], ["B", 0.182, 0.6647, 0.6195], ["O", 0.1696, 0.6974, 0.8115], ["O", 0.0983, 0.5971, 0.6424], ["B", 0.0763, 0.6719, 0.9522], ["O", 0.656, 0.9108, 0.7653], ["N", 0.538, 0.5439, 0.6055], ["O", 0.6279, 0.2641, 0.8112], ["B", 0.7065, 0.3821, 0.8258], ["O", 0.8034, 0.5552, 0.6652], ["O", 0.5843, 0.7811, 0.9657], ["B", 0.4561, 0.0554, 0.7375], ["Sc", 0.9585, 0.7062, 0.8205], ["Sc", 0.8302, 0.9984, 0.6331], ["O", 0.2147, 0.8121, 0.8828], ["Sc", 0.8657, 0.6143, 0.906], ["B", 0.1183, 0.2501, 0.6639], ["Sc", 0.4439, 0.1514, 0.8291], ["O", 0.6762, 0.2528, 0.6498], ["O", 0.3654, 0.1986, 0.8628], ["O", 0.9115, 0.3623, 0.6584], ["N", 0.5599, 0.1148, 0.7211], ["B", 0.6328, 0.0363, 0.62], ["Sc", 0.2699, 0.1531, 0.7622], ["N", 0.1651, 0.1514, 0.6715], ["N", 0.3368, 0.3058, 0.9024], ["B", 0.6682, 0.4269, 0.9397], ["N", 0.546, 0.6911, 0.7916], ["O", 0.2055, 0.4309, 0.7838], ["O", 0.0007, 0.1807, 0.6466], ["N", 0.9349, 0.6571, 0.8679]]}, "definitions": "The barrier for holes is the channel's valence edge less the insulator's, and that for electrons is the insulator's conduction edge less the channel's. By our own rule, the glass's valence edge passes over one filled level for every 20 anions, which in oxides usually puts it 0.2 to 0.7 eV under the highest, and with nitrogen can put it further. Its conduction edge passes over up to as many empty levels that are spread over fewer than ten atoms.", "run_times": ["r²SCAN and HSE06 on the channel's crystal (4 atoms): 11 s on 16 vCPUs (Intel Xeon).", "melt, quench and vibrations of the glass with PET-MAD, 6 runs (120 atoms): 2,252 to 2,642 s each on 4 vCPUs (AMD EPYC).", "r²SCAN relaxation of the glass in the DFT code, 6 runs (120 atoms): 533 to 1,695 s each on 16 vCPUs (AMD EPYC, Intel Xeon).", "levels of the glass in the DFT code, once with HSE06 and twice with dielectric-dependent PBE0, 6 runs (120 atoms): 348 to 788 s each on 16 vCPUs (Intel Xeon).", "melt and quench of the insulator on the channel with PET-MAD, 10 runs (305 atoms): 842 to 1,966 s each on 16 vCPUs (AMD EPYC, Intel Xeon).", "r²SCAN relaxation of the stack in the DFT code, 10 runs (395 atoms): 420 to 1,782 s each on 16 vCPUs (Intel Xeon)."]}